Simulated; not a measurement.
{"material": "amorphous Hf₅₃Lu₄₇ oxide", "nominal_atomic_percent": {"Hf": 19.17, "Lu": 17.0, "O": 63.83}, "how_its_cells_were_made": "The learned potential PET-MAD-S 1.6 cooled 6 melts of about 100 atoms (starting temperature 4300 to 4500 K) at 95 to 99 K/ps, with its pressure corrected to DFT's, to 45% of their starting temperature, and then to 300 K in a few ps. VASP, in r²SCAN+rVV10 without spin, then relaxed each glass's atoms and volume at 0 K. Springs kept the hot anions from pairing. So fast a quench leaves more disorder than a real glass has, and the composition may really crystallise or unmix.", "cells": 6, "density": {"method": "The volume that VASP's r²SCAN+rVV10 gave after the learned potential's quench.", "known_error": "It was 4% from the measured density (root mean square) in 45 oxide glasses and dense films.", "g_per_cm3": 9.34}, "thermal_conductivity": {"method": "Calculated by the harmonic theory of Allen and Feldman, in r²SCAN+rVV10 without spin, by our plane-wave PAW DFT code. That relaxed each cell's atoms again at its volume, to 0.003 eV/Å, and found its force constants by perturbation theory, at 500 eV and Γ. They were interpolated to 4×4×4 wavevectors, with the long-ranged forces of the Born charges. A mode's diffusivity sums its couplings to the others by the heat flux, and we gave that sum's delta function a Gaussian's standard deviation of 1 to 1.1 meV, which is four spacings of the lower half of the modes. The modes have Bose–Einstein statistics, and the structure is frozen at every temperature. Anharmonicity, the long free paths of sound waves, any electrons' heat and a film's interfaces are left out.", "known_error": "It usually reads low, and it failed its check on films. For about 55 bulk oxide glasses at room temperature, it gave a median 0.8 of the measured value, and 0.65 to 1.1 for eight in ten. About a quarter of those were measured as diffusivities, which we multiplied by our own heat capacities. For 19 oxide and nitride films the median was 0.8 too, but that range was 0.5 to 1.6, and it predicted the changes between one laboratory's films no better than assuming none. In–Zn and In–Ga–Zn oxides read 0.45 to 0.75, and no oxide of Hf or Zr could be checked. Other temperatures are nearly unchecked, and the cold values can be much lower still, as Si₃N₄'s was at 100 K.", "numerical_tests": "In tests on three to fourteen oxide cells each, other k-points, a higher cutoff or HSE06 moved the value at 300 K by under 2%. Twice the atoms moved Al₂O₃'s by 2%, and SiO₂'s by −1 ± 8%. VASP's force constants, with our own sum, agreed within 3% in two cells.", "cautions": ["Some of these results are doubtful; see the notes after them."], "at_300_k_w_per_m_k": 0.765, "its_standard_error_over_the_cells": 0.01, "by_cell_at_300_k_w_per_m_k": {"1": 0.75, "2": 0.761, "3": 0.814, "4": 0.79, "5": 0.742, "6": 0.736}, "thermal_diffusivity_at_300_k_mm2_per_s": 0.312, "by_temperature_w_per_m_k": {"100 K": 0.399, "150 K": 0.536, "200 K": 0.639, "250 K": 0.713, "300 K": 0.765, "400 K": 0.83, "500 K": 0.865, "600 K": 0.886}, "notes_on_the_results": {"cautions": ["In cell 3, some interpolated modes away from Γ are imaginary, and are left out."]}}, "minimum_thermal_conductivity": {"method": "Cahill and Pohl's formula, for comparison, with the speeds of sound from Voigt's averages of VASP's r²SCAN+rVV10 elastic constants. For those a learned potential proposed how the ions follow a strain.", "known_error": "For about 75 oxides and nitrides, the value at 300 K was a median 1.0 times the measured one, and 0.7 to 1.6 for eight in ten. Such cells' Young's moduli average about a fifth under the measured ones, so the speeds are probably a tenth low.", "longitudinal_and_transverse_speeds_km_per_s": [4.48, 2.36], "at_300_k_w_per_m_k": 0.84, "at_high_temperature_w_per_m_k": 0.92}, "thermodynamics": {"method": "Our harmonic sums over the same r²SCAN+rVV10 modes of our DFT code, at constant volume.", "known_error": "They weren't checked against measurements. They leave out anharmonicity, expansion, the glass transition and the configurational entropy.", "heat_capacity_j_per_g_k": {"100 K": 0.118, "150 K": 0.171, "200 K": 0.211, "250 K": 0.241, "300 K": 0.262, "400 K": 0.289, "500 K": 0.304, "600 K": 0.313}, "vibrational_entropy_at_300_k_j_per_k_and_mole_of_atoms": 22.0, "zero_point_energy_mev_per_atom": 62.8}, "vibrations": {"method": "Our sums over the same harmonic r²SCAN+rVV10 modes and Allen–Feldman diffusivities of our DFT code, with the cells pooled. A participation ratio is 1 where all atoms share a mode's energy equally.", "known_error": "They weren't checked against measurements. In four cells of various glasses, VASP's wavenumbers agreed within about 5 cm⁻¹ (root mean square). So small a cell describes the lowest band poorly, and overstates a localised mode's participation ratio.", "columns": ["per cent of the modes", "their mean diffusivity in mm²/s", "per cent of the conductivity at 300 K", "their mean participation ratio at Γ", "per cent of the infrared intensity at Γ, by the Born charges of every cell"], "by_wavenumber_per_cm": {"0 to 50": [2.3, 0.72, 6.8, 0.21, 0.2], "50 to 100": [10.1, 0.425, 17.4, 0.25, 0.8], "100 to 150": [11.8, 0.368, 17.3, 0.27, 1.5], "150 to 200": [9.7, 0.284, 10.6, 0.31, 3.1], "200 to 250": [7.4, 0.199, 5.5, 0.31, 5.9], "250 to 300": [6.2, 0.238, 5.2, 0.29, 13.0], "300 to 350": [6.4, 0.279, 6.0, 0.29, 19.1], "350 to 400": [7.1, 0.303, 6.8, 0.3, 16.1], "400 to 450": [7.4, 0.298, 6.4, 0.3, 12.9], "450 to 500": [7.1, 0.282, 5.4, 0.31, 9.1], "500 to 550": [6.5, 0.269, 4.3, 0.29, 6.0], "550 to 600": [5.5, 0.271, 3.4, 0.28, 4.9], "600 to 650": [4.3, 0.262, 2.3, 0.26, 2.8], "650 to 700": [3.4, 0.243, 1.5, 0.24, 1.9], "700 to 750": [3.1, 0.148, 0.8, 0.15, 1.4], "750 to 800": [1.4, 0.076, 0.2, 0.08, 0.9], "800 to 850": [0.4, 0.045, 0.0, 0.04, 0.4]}}, "dielectric_response": {"method": "Perturbation theory in r²SCAN+rVV10 by our DFT code, on a shifted 2×2×2 mesh, with the ions' part from the harmonic modes at Γ. One soft mode can dominate that part in a cell, so these are medians over every cell.", "known_error": "These weren't themselves checked against measurements. In 356 oxide cells both constants were a median 2% above those of a method in VASP, whose static constant erred by about 25% against measured oxides. That one was 1.6 to 1.8 times too high for five of nine films with much La or Zr, and only 0.4 to 0.6 of the four highest measured constants, those of Nb₂O₅, SrTa₂O₆, LaLuO₃ and a bismuth borate.", "electronic_dielectric_constant": 4.1, "static_dielectric_constant": 18.1, "mean_born_charges_e": {"Hf": 4.81, "Lu": 3.71, "O": -2.43}}, "run_times": ["r²SCAN+rVV10 relaxation, perturbation theory with a field and Allen–Feldman sums in our DFT code, 6 runs (97 to 102 atoms): 775 to 1,397 s each on 16 vCPUs (AMD EPYC, Intel Xeon)."]}